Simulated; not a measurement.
{"subject": "Segregation of C as an interstitial to the Σ5 (210)[001] symmetric tilt boundary of RuAl (CsCl type)", "series": ["Guests as interstitials at the Σ5 (210)[001] symmetric tilt boundary of RuAl (CsCl type), in which the guest changes", "C as an interstitial at the grain boundaries of RuAl (CsCl type), in which the boundary changes"], "method": "Plane-wave PAW r²SCAN, at a cutoff of 450 eV, with no spin–orbit coupling, zero-point energy or entropy. The periodic cell has 204 sites and one guest for every 1.19 nm² of the boundary, 8.9 Å from its images. Its size is fixed, and its second boundary, whose atoms are held, is 11.6 Å away. The learned potential PET-MAD proposed forms at the boundary from 66 starts. r²SCAN relaxed 7 of those forms, mostly the likeliest to be lowest. The perfect crystal, in a cell of 128 sites, was searched likewise. Throughout, the perfect crystal included, the guest is an added atom. It may prefer another sort of site, which isn't compared here. A guest beside a vacancy wasn't tried, and a large one may lie lower there. Relaxations ran to 0.015 eV/Å, looser than the program's default, on 3 k-points with a Gaussian smearing of 0.25 eV. Each energy is a single point on 20 k-points, at a smearing of 0.15 eV, with a search for lower electronic states, extrapolated to no smearing. In those the program solves a few k-points and interpolates to the rest, which isn't its default, and the search's trials take a coarser mesh. The other cells' meshes are about as dense. The other methods are such single points on r²SCAN's lowest structures, scaled to their own volume of RuAl: PBEsol (390 eV, lengths × 0.9975) and RPBE (390 eV, lengths × 1.0131). Neighbours are an element's atoms up to 1.25 times as far as its nearest. A segregation energy is a form's energy less that of the guest's lowest form in the perfect crystal, so a negative one means that the boundary binds it. Whether the guest would dissolve or precipitate isn't tested.", "known_errors": "In our tests on 6 cases in conducting compounds, twice the area moved the lowest segregation energy by 0.03 eV on average (3% of the mean size, and at most 0.05 eV), and the change in the work of separation by 0.02 eV on average (2% of the mean size, and at most 0.03 eV). Harder searches on other potentials found a form over 0.05 eV lower, in the bulk or at the boundary, in 1 of 20 random cases, and on the faces in 1 of 20. The wider cells were of NiAl, RuAl and TiN, the searches were in those, ZrN and TaN, and neither had a silicide or an antisite. An added guest in a conducting compound has many forms. ", "lab_check": "Too few measurements could be compared to pass or fail our segregation energies in conducting compounds. Against the only one, a loosely measured free energy in NiAl, r²SCAN bound the guest too strongly, by 438% of the measured size.", "clean_boundary": {"method": "r²SCAN", "crystal": "CsCl type", "sigma": 5, "disorientation_deg": 36.87, "energy_J_m2": 1.198, "excess_volume_A": 0.22, "work_of_separation_J_m2": 3.83, "roomiest_hole_radius_A": 2.08, "roomiest_hole_radius_in_the_bulk_A": 1.67, "repeat_in_coincidence_cells": 2, "found_by": "A search of 1,671 trials on interatomic potentials, ranked by the learned PET-MAD, varied the grains' slide, the boundary's number of atoms and its repeat, at the crystal's composition. r²SCAN relaxed the lowest candidates, and this is the lowest of those that ended soundly, or the simplest that ties with it."}, "in_the_perfect_crystal": [{"form": "interstitial", "r²SCAN": {"nearest_site_of_the_clean_cell_A": 1.49, "guest_to_neighbours_A": {"Al": [1.93, 1.93], "Ru": [2.02, 2.02, 2.02, 2.02]}, "guest_Voronoi_volume_A3": 7.9, "largest_move_of_the_host_A": 0.44, "guest_Bader_charge_e": -1.61}}, {"form": "interstitial", "r²SCAN": {"nearest_site_of_the_clean_cell_A": 1.49, "guest_to_neighbours_A": {"Ru": [1.78, 1.78], "Al": [2.2, 2.2, 2.2, 2.2]}, "guest_Voronoi_volume_A3": 8.6, "largest_move_of_the_host_A": 0.29, "guest_Bader_charge_e": -1.57, "above_the_lowest_eV": 1.33}}], "at_the_boundary": [{"form": "interstitial, 1.0 Å from the plane", "such_places_per_nm2": 2.51, "r²SCAN": {"nearest_site_of_the_clean_cell_A": 1.83, "guest_to_neighbours_A": {"Ru": [1.9, 1.92, 2.04, 2.04], "Al": [2.3, 2.3]}, "guest_Voronoi_volume_A3": 9.1, "largest_move_of_the_host_A": 0.16, "guest_Bader_charge_e": -1.16, "segregation_energy_eV": -0.61}}, {"form": "interstitial, 0.3 Å from the plane", "such_places_per_nm2": 2.51, "r²SCAN": {"nearest_site_of_the_clean_cell_A": 1.85, "guest_to_neighbours_A": {"Ru": [1.96, 1.96, 2.08, 2.22], "Al": [2.14, 2.14]}, "guest_Voronoi_volume_A3": 9.3, "largest_move_of_the_host_A": 0.24, "guest_Bader_charge_e": -1.17, "segregation_energy_eV": -0.45}}, {"form": "interstitial, 1.0 Å from the plane", "such_places_per_nm2": 2.51, "r²SCAN": {"nearest_site_of_the_clean_cell_A": 1.42, "guest_to_neighbours_A": {"Ru": [1.86, 2.07, 2.07, 2.21, 2.21], "Al": [1.97]}, "guest_Voronoi_volume_A3": 8.8, "largest_move_of_the_host_A": 0.54, "guest_Bader_charge_e": -1.19, "segregation_energy_eV": -0.17}}, {"form": "interstitial, 2.8 Å from the plane", "such_places_per_nm2": 2.51, "r²SCAN": {"nearest_site_of_the_clean_cell_A": 1.55, "guest_to_neighbours_A": {"Ru": [1.96, 1.96, 2.09, 2.09], "Al": [2.0, 2.05]}, "guest_Voronoi_volume_A3": 8.4, "largest_move_of_the_host_A": 0.5, "guest_Bader_charge_e": -1.48, "segregation_energy_eV": -0.12}}, {"form": "interstitial, on the plane", "such_places_per_nm2": 2.51, "r²SCAN": {"nearest_site_of_the_clean_cell_A": 1.67, "guest_to_neighbours_A": {"Ru": [1.85, 1.89, 1.89], "Al": [2.14, 2.28]}, "guest_Voronoi_volume_A3": 9.8, "largest_move_of_the_host_A": 0.24, "guest_Bader_charge_e": -1.13, "segregation_energy_eV": 0.13}}], "lowest_form": {"segregation_energy_eV": {"r²SCAN": -0.61, "PBEsol": -0.67, "RPBE": -0.63}, "agreement": "The methods agree on the sign. In r²SCAN, PBEsol and RPBE the boundary binds the guest. They span 0.06 eV, or 9% of the largest."}, "cohesion": {"method": "The cell is parted at the weakest cut that was found for the clean boundary (others may be as weak) by 13 Å of vacuum, with a dipole correction, and relaxed. The change in the work of separation is the guest's energy on the faces less that in its lowest form at the boundary (Rice and Wang's measure), so a positive one strengthens it and a negative one embrittles it. This is ideal brittle parting, with no plasticity, and it matters only as far as the guest gathers there. r²SCAN relaxed 5 of the potential's forms on the faces.", "lab_check": "Too few measurements could be compared to pass or fail our changes to cohesion in conducting compounds. r²SCAN had the right sign for 0 of 2 guests that mechanical tests find to strengthen NiAl's boundaries, or for 2 of 2 with the guest left where the cut finds it. No other compound was checked.", "doubts": ["Some of these results are doubtful; see the notes after them."], "with_the_guest_in_its_lowest_form_on_or_just_under_either_face": {"form": "added, 0.4 Å beyond the outermost plane of a face that ends in Al", "r²SCAN": {"guest_to_neighbours_A": {"Ru": [1.89, 1.94, 1.94]}, "largest_move_of_the_host_A": 0.13, "guest_Bader_charge_e": -0.65, "change_in_work_function_eV": 0.06, "segregation_energy_eV": -1.2}, "change_in_work_of_separation_eV_per_guest": {"r²SCAN": -0.59, "PBEsol": -0.54, "RPBE": -0.62}, "at_this_coverage": {"r²SCAN": {"J_m2": -0.08, "percent_of_the_clean_work": -2.1}}, "agreement": "The methods agree on the sign. In r²SCAN, PBEsol and RPBE it lowers the work of separation of the boundary. They span 0.08 eV, or 13% of the largest."}, "with_the_guest_left_where_that_cut_finds_it": {"form": "added, 0.9 Å beneath the outermost plane of a face that ends in Al, though open to the vacuum", "r²SCAN": {"guest_to_neighbours_A": {"Ru": [1.87, 1.87, 2.03, 2.16, 2.17]}, "largest_move_of_the_host_A": 0.4, "guest_Bader_charge_e": -0.83, "change_in_work_function_eV": -0.01, "segregation_energy_eV": -1.17}, "change_in_work_of_separation_eV_per_guest": {"r²SCAN": -0.56, "PBEsol": -0.59, "RPBE": -0.63}, "at_this_coverage": {"r²SCAN": {"J_m2": -0.08, "percent_of_the_clean_work": -2.0}}, "agreement": "The methods agree on the sign. In r²SCAN, PBEsol and RPBE it lowers the work of this parting, which isn't the easiest. They span 0.07 eV, or 11% of the largest."}, "notes_on_the_results": {"doubts": ["In r²SCAN, on the faces, the cell without the guest is magnetic, which may be an artefact."]}}, "structure": {"about": "The lowest form at the boundary, relaxed in r²SCAN, in Å, from the guest outwards. The boundary is normal to z.", "cell": [[8.949, 0.0, 0.0], [0.0, 13.341, 0.0], [0.0, 0.0, 23.119]], "atoms": "C 0.00 0.00 0.00; Ru 0.00 1.03 1.60; Ru 0.00 -0.59 -1.82; Ru 1.61 -1.21 0.32; Ru -1.61 -1.21 0.32; Al -1.52 1.43 -0.97; Al 1.52 1.43 -0.97; Al 1.53 -0.75 2.70; Al -1.53 -0.75 2.70; Ru 0.00 -3.15 -0.63; Ru 3.00 -0.54 -1.75; Ru -3.00 -0.54 -1.75; Ru 0.00 3.52 -0.49; Ru 3.01 1.07 1.57; Ru -3.01 1.07 1.57; Al 1.51 3.03 1.33; Al -1.51 3.03 1.33; Ru 0.00 2.10 -3.04; Al 1.50 -2.52 -2.62; Al -1.50 -2.52 -2.62; Ru 0.00 -2.84 2.99; Al 1.49 0.18 -3.87; Al -1.49 0.18 -3.87; Al -1.48 -3.78 1.23; Al 1.48 -3.78 1.23; Ru -2.99 -3.17 -0.65; Ru 2.99 -3.17 -0.65; Al 1.53 1.84 3.76; Al -1.53 1.84 3.76; Ru 0.00 -0.11 4.48; Ru 4.47 -1.20 0.23; Ru 2.98 3.52 -0.52; Ru -2.98 3.52 -0.52; Ru -3.00 2.08 -3.04; Ru 3.00 2.08 -3.04; Al 4.47 1.40 -0.87; Ru 0.00 -1.82 -4.55; Ru 0.00 3.86 3.06; Ru 2.98 -2.83 2.96; Ru -2.98 -2.83 2.96; Al -1.49 4.15 -2.53; Al 1.49 4.15 -2.53; Al -4.47 -0.75 2.63; Ru 3.00 -0.12 4.50; Ru -3.00 -0.12 4.50; Ru 0.00 -4.54 -3.14; Al 1.47 -5.24 -1.12; Al -1.47 -5.24 -1.12; Al 4.47 3.05 1.33; Al 1.49 -2.16 5.07; Al -1.49 -2.16 5.07; Ru 2.98 -1.82 -4.52; Ru -2.98 -1.82 -4.52; Al 4.47 -2.51 -2.62; Al 1.50 5.57 0.03; Al -1.50 5.57 0.03; Ru 2.99 3.89 3.07; Ru -2.99 3.89 3.07; Ru 0.00 0.85 -5.85; Al 4.47 0.16 -3.86; Al -1.49 2.79 -5.06; Al 1.49 2.79 -5.06; Ru 0.00 -5.85 1.18; Al -4.47 -3.78 1.22; Al 4.47 1.84 3.73; Ru 0.00 2.56 5.72; Al 1.49 -4.82 3.73; Al -1.49 -4.82 3.73; Ru 2.99 -4.54 -3.14; Ru -2.99 -4.54 -3.14; Ru 0.00 6.17 -1.84; Ru 0.00 4.81 -4.49; Al -1.49 -3.87 -5.12; Al 1.49 -3.87 -5.12; Al 4.47 4.16 -2.53; Ru -2.98 0.85 -5.85; Ru 2.98 0.85 -5.85; Al 1.49 5.92 2.63; Al -1.49 5.92 2.63; Al 1.49 0.59 6.47; Al -1.49 0.59 6.47; Ru 2.98 -5.85 1.18; Ru -2.98 -5.85 1.18; Al -1.50 -1.11 -6.52; Al 1.50 -1.11 -6.52; Ru 2.99 2.56 5.73; Ru -2.99 2.56 5.73; Al 4.47 -5.26 -1.11; Al 1.49 4.55 5.10; Al -1.49 4.55 5.10; Ru 0.00 -4.13 5.72; Al 4.47 -2.18 5.05; Ru -2.98 6.18 -1.85; Ru 2.98 6.18 -1.85; Al -4.47 5.57 0.02; Ru 0.00 -1.47 7.06; Ru -2.98 4.81 -4.49; Ru 2.98 4.81 -4.49; Al -4.47 2.80 -5.06; Al 4.47 -4.81 3.74; Ru -2.98 -4.13 5.72; Ru 2.98 -4.13 5.72; Al -1.49 -6.51 -3.87; Al 1.49 -6.51 -3.87; Ru 0.00 -3.15 -7.11; Ru -2.98 -1.47 7.06; Ru 2.98 -1.47 7.06; Al 4.47 -3.86 -5.13; Al 4.47 5.93 2.63; Al 4.47 0.59 6.48; Ru 0.00 3.48 -7.11; Ru 0.00 6.59 4.46; Al 4.47 -1.11 -6.51; Al 1.49 1.55 -7.83; Al -1.49 1.55 -7.83; Al 4.47 4.56 5.10; Ru 0.00 -5.83 -5.87; Ru -2.98 -3.15 -7.10; Ru 2.98 -3.15 -7.10; Ru -2.98 3.48 -7.11; Ru 2.98 3.48 -7.11; Al -1.49 3.22 7.71; Al 1.49 3.22 7.71; Ru 2.98 6.59 4.46; Ru -2.98 6.59 4.46; Ru 0.00 1.24 8.45; Al -1.49 -3.46 7.70; Al 1.49 -3.46 7.70; Ru 0.00 -0.43 -8.58; Al 1.49 5.51 -6.47; Al -1.49 5.51 -6.47; Ru -2.98 -5.83 -5.86; Ru 2.98 -5.83 -5.87; Al 4.47 -6.51 -3.87; Ru 0.00 5.25 7.08; Al -1.49 -6.07 6.52; Al 1.49 -6.07 6.52; Ru 2.98 1.24 8.45; Ru -2.98 1.24 8.45; Ru 2.98 -0.43 -8.58; Ru -2.98 -0.43 -8.58; Al 1.49 -0.79 8.97; Al -1.49 -0.79 8.97; Al 4.47 1.55 -7.83; Ru 2.98 5.25 7.08; Ru -2.98 5.25 7.08; Al -1.49 -2.51 -8.94; Al 1.49 -2.51 -8.94; Al 1.49 -5.10 -7.85; Al -1.49 -5.10 -7.85; Al 4.47 3.22 7.71; Al -4.47 -3.46 7.70; Al -4.47 5.51 -6.47; Al -1.49 4.15 -8.93; Al 1.49 4.15 -8.93; Al 4.47 -6.07 6.52; Al 4.47 -0.79 8.97; Ru 0.00 -5.36 8.55; Ru 0.00 -2.76 9.80; Al -4.47 -2.51 -8.94; Al -4.47 -5.10 -7.85; Al -1.49 0.48 -10.33; Al 1.49 0.48 -10.33; Ru 0.00 3.87 9.73; Ru -2.98 -5.36 8.55; Ru 2.98 -5.36 8.55; Ru 0.00 6.19 -8.52; Ru 2.98 -2.76 9.80; Ru -2.98 -2.76 9.80; Ru 0.00 2.56 -10.37; Al 1.49 1.95 10.47; Al -1.49 1.95 10.47; Al -4.47 4.15 -8.93; Ru -2.98 3.87 9.73; Ru 2.98 3.87 9.73; Al 1.49 5.90 9.04; Al -1.49 5.90 9.04; Ru 0.00 -4.30 -10.04; Ru 2.98 6.19 -8.52; Ru -2.98 6.19 -8.52; Ru 0.00 -0.15 10.94; Ru 2.98 2.56 -10.37; Ru -2.98 2.56 -10.37; Al -4.47 0.48 -10.33; Ru 2.98 -4.30 -10.04; Ru -2.98 -4.30 -10.04; Ru 2.98 -0.15 10.94; Ru -2.98 -0.15 10.94; Al 4.47 1.95 10.47; Ru -1.49 -2.12 -11.34; Ru 1.49 -2.12 -11.34; Al 4.47 5.90 9.04; Al -1.49 -4.68 10.68; Al 1.49 -4.68 10.68; Al -1.49 -6.29 -10.24; Al 1.49 -6.29 -10.24; Ru -4.47 -2.12 -11.34; Al -1.49 4.48 -11.53; Al 1.49 4.48 -11.53; Al -4.47 -4.68 10.68; Al -4.47 -6.29 -10.24; Ru 0.00 6.53 11.04; Al -4.47 4.48 -11.53; Ru 2.98 6.53 11.04; Ru -2.98 6.53 11.04"}, "run_times": ["relaxations with the learned potential PET-MAD, which propose the guest's sites, 3 runs (128 to 204 atoms): 138 to 649 s each on 16 vCPUs (AMD EPYC).", "r²SCAN relaxation, 14 runs (128 to 205 atoms): 93 to 571 s each on 8 vCPUs (AMD EPYC, Intel Xeon).", "r²SCAN single point, with a search for lower electronic states, in the DFT code, 7 runs (128 to 205 atoms): 162 to 975 s each on 16 vCPUs (AMD EPYC).", "r²SCAN single point, with a search for lower electronic states, in the DFT code, 2 runs (129 atoms): 32 to 33 s each on one H100.", "PBEsol stresses of the perfect crystal, for its lattice, in the DFT code (2 atoms): 5 s on 16 vCPUs (AMD EPYC).", "PBEsol single point, with a search for lower electronic states, in the DFT code, 6 runs (129 to 205 atoms): 22 to 41 s each on one H200.", "PBEsol single point, with a search for lower electronic states, in the DFT code (128 atoms): 22 s on one H100.", "RPBE stresses of the perfect crystal, for its lattice, in the DFT code (2 atoms): 5 s on 16 vCPUs (AMD EPYC).", "RPBE single point, with a search for lower electronic states, in the DFT code, 6 runs (129 to 205 atoms): 21 to 47 s each on one H200.", "RPBE single point, with a search for lower electronic states, in the DFT code (128 atoms): 21 s on one H100.", "r²SCAN relaxation (204 atoms): 2,306 s on 16 vCPUs (AMD EPYC).", "r²SCAN relaxation, 6 runs (204 to 205 atoms): 27 to 81 s each on one H200.", "r²SCAN single point, with a search for lower electronic states, in the DFT code, 3 runs (204 to 205 atoms): 200 to 294 s each on one H200."]}